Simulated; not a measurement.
{"fragment": "SiH3CH3", "formula": "SiCH6", "covered_by": "F*, 25 in the cell, or 16.3 a nm²", "face": "NbSi₂(10-12)", "about": "Part of a network of reactions for the thermal atomic layer deposition of NbSi2 on itself. The slab was cut from the crystal at rev-vdW-DF2's lattice (a = 4.810, c = 6.607 Å), and is 7.6 Å thick, with its lowest 52% of atoms held and Si outermost. In rev-vdW-DF2 it had the lowest surface energy, by only 1 to 3%, of 24 endings of 6 low-index faces that aren't polar, each in its smallest cell, at chemical potentials midway between those of the film's equilibria with its two neighbouring solids. In rev-vdW-DF2's tests of this slab with Cl, CO and an adatom, a finer k-mesh than the energies' moved an energy of adsorption by up to 0.006 eV (0.5%), a wider cell (where the site was the same) by 0.01 eV (1.0%), and more held layers by 0.03 eV (2.5%), where the percentages are of those energies' mean size.", "method": "Plane-wave PAW DFT in our DFT code. rev-vdW-DF2 made the structures and vibrations, from starts that learned potentials proposed, and r²SCAN+rVV10, optB88-vdW and RPBE are single points on those structures. optB88-vdW is close kin to rev-vdW-DF2, so their agreement shows little. RPBE has no dispersion, so it binds large fragments too weakly, to the slab and to each other. A star marks what is adsorbed. Energies are electronic, with no zero-point energy unless they say so. PET-MAD ran with D3 dispersion. The slab is Nb27Si60, with its lowest 45 atoms held, in a cell of 1.53 nm² by 27.5 Å, with a dipole correction. Its k-mesh is 2×2 shifted for structures and 3×3 shifted for energies, which are extrapolated from a Gaussian smearing of 0.2 eV. Each energy had a search for lower electronic states. rev-vdW-DF2's also tested for a magnet, and the other methods have spin only where it found one. In a bond or a structure the slab's atoms are marked (s) and the layer's (l), and z is from the slab's highest atom under the layer alone. Atoms count as bonded within 1.22 times the sum of their covalent radii plus 0.1 Å, and hollows of different stacking aren't told apart. Wavenumbers are with the slab held still, so by the reduced mass the stretch of a bond to one of its atoms is too low, by up to about half where that atom is much the lighter. The layer is held still too, so the stretch of a heavy atom's bond to one of its light atoms can be several times too low. The layer's copies are spectators, and whatever the equation names is added to them. Every structure has that same count, which stay whole on the slab but are arranged anew, and its energy is taken against the layer alone, as its own search arranged it, which needn't be the lowest way. What is added can squeeze the spectators into the rest of a small cell, which can cost more than on a wide face at this coverage. Only a metal atom that is added, bare or in a complex, may bond to spectators, and not if one of its ligands is their like. Any other bond to one counts as another species, and so as another step. Whether such a layer would form, or last at a process's temperature, isn't tested here.", "the_layer_alone_in_rev-vdW-DF2": {"copies_by_their_bonds": {"F to 1 Si": 13, "F to 1 Nb and 1 Si": 10, "F to 2 Nb and 1 Si": 2}, "copies_under_a_slab_atom": 3, "it_rebuilds_the_face": "It moves atoms of the slab by up to about 1.6 Å."}, "known_errors": ["Against 9 binding energies of H, O and small molecules on Ru, Rh and Ir, derived from measurements, the mean absolute error was 0.33 eV (29% of the mean size) in rev-vdW-DF2, 0.49 (43%) in r²SCAN+rVV10, 0.33 (29%) in optB88-vdW and 0.29 (25%) in RPBE. In rev-vdW-DF2, all of them were too strong. RPBE's error is mostly that of NH₃ and two alkanes, which it binds too weakly or not at all. In rev-vdW-DF2, 7 differences between them of over 0.2 eV (0.61 on average) were 25% off, and 100% had the right sign. So rev-vdW-DF2 missed our pass mark (0.2 eV and 25%, with differences under 50% off and 85% right in sign). Trends between faces are barely tested. No measured case had a halogen, a precursor or a large ligand, or was on Mo or a compound.", "That check is of clean faces. Among spectators only two values were checked, water's binding among O on Ru and CO's barrier to burning among O on Rh (with 0.44 of a layer, against the measured 0.5), and the mean absolute error was 0.18 eV (20% of the mean size) in rev-vdW-DF2, 0.33 (37%) in r²SCAN+rVV10, 0.18 (21%) in optB88-vdW and 0.27 (30%) in RPBE. These are too few for a pass.", "A lower arrangement may exist. A fragment that is no step's reactant has seldom had such a start.", "Of 161 random states and tops on covered faces, a search twice as long from another seed found one lower by over 0.1 eV for 29 (18%), by 1.12 eV at most, and only a higher one for 25. It found one for 1 of the 2 that had none.", "In 14 random cases with no spin in the narrower cells, VASP's r²SCAN+rVV10 gave the saddles' heights over their two ends within 0.008 eV of this program's on average (1.0% of their mean size), and 0.04 eV at worst."], "search": "The learned potential PET-MAD relaxed 112 starts, and then 64 changes to the lowest. The starts brought the free molecule down onto the layer or into a hole in it, or took its poses from the clean face, so a lower form may lie behind a barrier. Some were set aside, as one of the slab's atoms left its site (25 starts); it broke up (8 starts); it bonded to a spectator (1 start); a spectator rose out of contact with the slab (1 start). Another learned potential relaxed the lowest again. DFT relaxed 5 of the proposed structures.", "reaction": "SiH3CH3(g) → SiH3CH3*", "its_energy_eV": {"covered": {"rev-vdW-DF2": -0.29, "r²SCAN+rVV10": -0.33, "optB88-vdW": -0.41, "RPBE": 0.19, "range": "0.60 eV, 197% of their mean size (0.12 eV without RPBE)", "signs": "differ, but only by RPBE's"}, "clean": {"rev-vdW-DF2": -0.85, "r²SCAN+rVV10": -0.91, "optB88-vdW": -0.7, "RPBE": -0.1}}, "rise_from_the_clean_face_eV": {"rev-vdW-DF2": 0.57, "r²SCAN+rVV10": 0.58, "optB88-vdW": 0.29, "RPBE": 0.29, "range": "0.29 eV, 67% of their mean size (0.29 eV without RPBE)", "signs": "agree"}, "in_rev-vdW-DF2": {"bonded": "it lies clear of the slab", "bonded_on_the_clean_face": "Si to 2 Nb and 1 Si; H to 1 Nb (×2)", "bonds_to_the_slab_Å": "none, and the nearest contact is 2.75 Å", "own_bonds_Å": {"C1–H2": 1.1, "C1–H3": 1.1, "C1–H4": 1.1, "C1–Si5": 1.87, "Si5–H6": 1.5, "Si5–H7": 1.49, "Si5–H8": 1.49}, "bader_charge_e": 0.06, "bader_charges_e": {"C1": -0.71, "H2": 0.02, "H3": 0.02, "H4": 0.02, "Si5": 2.67, "H6": -0.65, "H7": -0.65, "H8": -0.66}, "work_function_eV": {"the_layer_alone": 6.32, "with_it": 6.13}, "wavenumbers_cm-1": "36 40 64 72 97 171 279 509 524 686 854 861 905 927 941 1243 1413 1413 2099 2165 2179 2953 3028 3033", "to_the_nearest_spectators_Å": ["H6–F(l) 2.56", "H3–F(l) 3.23", "Si5–F(l) 3.28"], "structure_Å": "C1 0.00 0.00 3.22; H2 -0.83 -0.46 2.67; H3 0.00 1.08 3.01; H4 -0.19 -0.13 4.30; Si5 1.63 -0.79 2.74; H6 1.89 -0.58 1.28; H7 1.64 -2.25 2.99; H8 2.77 -0.16 3.47; F(l) 2.08 -1.44 -1.13; F(l) -2.02 2.76 1.14; F(l) 2.27 2.04 1.20"}, "notes": ["SiH3CH3* is bound differently on the clean face (Si to 2 Nb and 1 Si; H to 1 Nb (×2)), so the two faces' values are of unlike states."], "doubts": ["Some of these results are doubtful; see the notes after them."], "notes_on_the_results": {"doubts": ["SiH3CH3*, with the layer, moves an atom of the slab by about 1.57 Å, so it doesn't simply lie on the face as that was cut.", "On PET-MAD 20 of 112 starts of SiH3CH3* broke up, so it may split where it reaches the slab, as most of those starts put it in a ready hole in the layer. Its state is only the lowest that stayed whole."]}, "run_times": ["a search for a fragment's layers with the learned potential PET-MAD (123 atoms): 4,929 s on 16 vCPUs (AMD EPYC).", "anneals by molecular dynamics, and relaxations with a learned potential, and not DFT (112 atoms): 161 s on one shared H100.", "relaxations with a learned potential, and not DFT, 2 runs (112 to 120 atoms): 1 to 2 s each on one shared H100.", "rev-vdW-DF2 relaxation of a slab in our DFT code, 9 runs (112 to 120 atoms): 68 to 1,170 s each on 16 vCPUs (AMD EPYC, Intel Xeon).", "rev-vdW-DF2 single point on a slab in our DFT code, with a search for lower electronic states, 4 runs (112 to 120 atoms): 45 to 913 s each on 16 vCPUs (AMD EPYC, Intel Xeon).", "a search for a fragment's poses with the learned potential PET-MAD (95 atoms): 298 s on 16 vCPUs (Intel Xeon).", "a search for a fragment's poses among spectators with the learned potential PET-MAD (120 atoms): 1,784 s on 16 vCPUs (Intel Xeon).", "r²SCAN+rVV10 single point on a slab in our DFT code, with a search for lower electronic states, 2 runs (112 to 120 atoms): 152 to 290 s each on 16 vCPUs (AMD EPYC, Intel Xeon).", "optB88-vdW single point on a slab in our DFT code, with a search for lower electronic states, 2 runs (112 to 120 atoms): 56 to 64 s each on 16 vCPUs (AMD EPYC).", "RPBE single point on a slab in our DFT code, with a search for lower electronic states, 2 runs (112 to 120 atoms): 42 to 66 s each on 16 vCPUs (AMD EPYC).", "rev-vdW-DF2 force constants of an adsorbate by finite differences in our DFT code, 2 runs (120 atoms): 551 to 864 s each on 16 vCPUs (Intel Xeon)."]}